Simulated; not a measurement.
{"material": "amorphous SiO₂/largely crystalline HfO₂ with an oxide layer of 75% Ti and 25% Dy", "family": "dipole layers between amorphous silica and largely crystalline hafnia", "design": {"dopant": "Dy", "codopant": "Ti", "share": 75}, "added_cations_1e14_per_cm2": {"Dy": 1.81, "Ti": 5.44}, "method": "Learned potentials made this structure. NEP89 quenched the two films, and PET-MAD relaxed them, and then, with every mass set to 25 u, melted the middle of the stack at 5000 K, held it at 3200 K for 4.5 ps, cooled it to 1400 K in 9 ps and then to 100 K, and relaxed it. r²SCAN in our DFT code at 500 eV (PAW, Γ point, dipole correction) then relaxed it for up to 12 steps, towards 0.12 eV/Å. Atoms tagged 0 stayed where the potentials put them, and those tagged 2 moved as one body. The undoped stacks' and crystalline oxides' values were calculated beforehand in our DFT code, with the same PAW files. A threshold shift is the vacuum step of a blank, which is the same stack with a layer of HfO₂, less this stack's. The learned potential is poor for open 4f shells, so it melted Y in place of Dy, and only the DFT relaxation tells the two apart. There Dy is trivalent, with its 4f electrons held in the core, so their levels are left out of the gap.", "check_against_measurements": "This method missed its check: for six elements, differences between mean shifts were 0.32 V off, where 0.25 was allowed and predicting no change gives 0.44. That supports a large change's direction, and not its size. The other quantities are unchecked. Measured with Dy alone, in other stacks: about −0.25 V from a 1 nm cap, of which an unknown share reached the interface (Van Elshocht et al., Journal of Vacuum Science and Technology B 27, 209, 2009). Measured with Ti alone, in other stacks: about +0.25 V for 1 nm of its oxide (Maeng et al., Applied Physics Letters 96, 082905, 2010).", "limits": "There is no silicon channel, gate metal or fixed charge, and the layer was put at the interface by hand. The potentials have no explicit long-range electrostatics. PET-MAD's energies favour large dipoles more than r²SCAN's do, so it probably exaggerates differences between layers. The slab's free faces can set its gap. The melt's height is fixed by an assumed volume for each oxide, which the added thickness mostly repeats.", "note": "This is one small glass. Its step scatters from glass to glass by 0.6 to 1.2 V, depending on the layer, so only the mean of many is a prediction. A state's shares are as our DFT code divides it among the atoms, and another division would give other shares.", "caution": "Some of these results are doubtful; see the notes after them.", "zero_of_the_shifts": "The blank only adds HfO₂ to HfO₂, which should shift nothing, yet its vacuum step lies 0.26 ± 0.05 V from that of the stack with no layer, for an unknown cause. So the zero of these shifts is unsure by about that much, and those from the blank were mostly more negative than the measured ones. This layer's mean shift is negative from the blank and positive from the stack with no layer, so the calculation doesn't show which way it moves a threshold.", "threshold_shift_of_all_cells_V": {"mean": -0.011, "standard_error": 0.064, "cells": 127, "mean_from_the_stack_with_no_layer": 0.257}, "r2SCAN": {"vacuum_step_hafnia_less_silica_eV": -2.073, "slab_gap_eV": 3.274, "highest_filled_state_shares": {"O": 0.95, "Si": 0.02, "Hf": 0.0, "Dy": 0.02, "Ti": 0.01}, "lowest_empty_state_shares": {"O": 0.21, "Si": 0.0, "Hf": 0.08, "Dy": 0.0, "Ti": 0.71}, "threshold_shift_V": 0.783, "largest_force_left_eV_per_angstrom": 0.114, "dopants": {"Dy": {"effective_coordination_number": 5.17, "oxygen_bond_angstrom": 2.25, "share_of_its_oxygens_on_Si": 0.25, "share_of_its_oxygens_on_Hf": 0.67}, "Ti": {"effective_coordination_number": 4.47, "oxygen_bond_angstrom": 1.885, "share_of_its_oxygens_on_Si": 0.46, "share_of_its_oxygens_on_Hf": 0.57}}, "Si_O_Si_bridges": 39, "oxygens_on_one_Si": 18, "O_O_bonds": 0}, "structure_from_the_learned_potentials": {"cell_angstrom": [10.5, 10.5, 29.0], "elements": "O Si O Si O O O Si Si Si Si O O O O O O O Si O O O O O O O O Si Si O O O Si Si Si Si O O O O O Si O Si Si O O Si O O O Si Si Si O O Si O O O O O O O O O O Si Si O O Si O O O Hf Hf O O O O Hf Hf O O Hf O O O Hf Hf O Hf O O O O O O Hf Hf Hf O Hf Hf O O O O O O O O O Hf Hf Hf O O O O Hf Hf O O O Hf O O Hf O Hf Hf O Hf O O O O Hf O O O O Dy Ti O O Dy Ti O O O O Ti Ti O O O Ti O O Ti O O O O", "tags": "00011100100010000111001100100010110000110000111000011111110011111011111012211122112222122111112111222211121111111112222122222211112121212212222211111111111111111111111", "positions_angstrom": [[5.39, 8.342, 5.787], [2.246, 3.444, 5.871], [2.34, 6.485, 7.855], [2.595, 9.361, 11.15], [9.076, 5.378, 10.587], [3.736, 0.071, 14.345], [1.194, 2.421, 5.153], [0.856, 8.887, 6.369], [7.755, 4.644, 10.037], [4.861, 2.137, 6.485], [2.404, 6.354, 6.226], [0.125, 1.775, 7.478], [9.609, 9.442, 10.361], [1.341, 10.381, 5.932], [5.27, 7.155, 8.103], [6.27, 3.005, 6.497], [5.158, 4.375, 8.346], [3.397, 3.165, 10.248], [2.606, 1.753, 10.803], [4.612, 4.157, 12.686], [3.773, 2.955, 5.578], [7.704, 4.504, 8.381], [0.146, 8.507, 17.947], [5.644, 6.683, 12.706], [3.962, 6.274, 5.857], [1.108, 8.76, 7.967], [2.472, 8.244, 9.994], [6.443, 4.4, 7.35], [5.823, 9.786, 6.401], [7.312, 9.922, 5.812], [7.515, 0.483, 10.147], [1.628, 7.661, 5.631], [5.308, 6.542, 11.135], [7.039, 1.828, 10.904], [0.986, 2.712, 8.458], [5.941, 8.342, 8.958], [6.418, 5.698, 6.358], [5.719, 9.681, 8.029], [3.309, 0.281, 10.695], [1.171, 9.85, 11.717], [4.353, 1.982, 8.037], [0.433, 1.247, 5.975], [5.031, 0.62, 5.927], [8.786, 10.09, 6.364], [10.093, 9.53, 11.916], [5.323, 8.02, 10.425], [3.357, 8.73, 12.441], [1.553, 7.498, 8.868], [9.752, 8.802, 6.102], [9.444, 0.815, 5.513], [1.853, 4.984, 5.536], [1.118, 4.389, 14.697], [0.127, 5.136, 10.178], [3.143, 9.084, 14.007], [2.436, 2.169, 12.37], [1.215, 4.758, 11.297], [0.064, 7.097, 17.081], [5.694, 2.323, 10.178], [0.121, 3.906, 9.106], [8.699, 10.322, 7.98], [7.532, 8.396, 9.239], [6.449, 5.503, 10.526], [8.801, 2.156, 14.902], [0.435, 6.601, 9.543], [1.418, 1.755, 9.706], [2.088, 3.343, 7.47], [3.789, 5.918, 11.003], [8.355, 9.795, 9.449], [4.672, 3.05, 9.199], [7.946, 3.159, 10.691], [6.893, 1.466, 12.463], [5.295, 6.881, 6.501], [8.372, 6.176, 18.973], [7.749, 0.582, 23.843], [7.421, 9.332, 22.029], [4.402, 6.206, 19.758], [7.539, 4.414, 18.636], [10.111, 4.893, 14.597], [10.19, 0.587, 23.792], [4.892, 9.339, 21.833], [3.924, 0.814, 19.346], [10.321, 1.881, 16.301], [1.058, 4.082, 22.318], [2.498, 4.081, 23.845], [4.939, 7.587, 23.791], [8.894, 5.833, 23.418], [1.8, 0.874, 15.981], [7.749, 4.082, 23.847], [2.171, 2.332, 22.03], [10.259, 2.204, 19.627], [10.046, 5.729, 19.819], [6.772, 4.519, 16.805], [8.324, 4.187, 15.312], [6.384, 0.232, 20.181], [2.499, 0.582, 23.844], [6.465, 2.529, 18.962], [5.955, 1.435, 16.681], [3.831, 3.014, 17.726], [7.421, 2.334, 22.031], [3.643, 5.832, 23.419], [3.644, 9.331, 23.418], [6.308, 4.084, 22.319], [3.743, 2.534, 15.051], [5.332, 3.278, 16.086], [1.522, 9.127, 19.393], [2.171, 9.332, 22.03], [3.796, 7.96, 14.965], [9.152, 3.551, 17.058], [0.987, 2.749, 14.676], [0.963, 2.546, 18.002], [8.963, 3.799, 19.898], [5.895, 4.739, 19.825], [8.98, 1.177, 18.438], [3.524, 5.99, 17.851], [2.099, 4.252, 18.246], [1.057, 0.583, 22.319], [8.895, 2.333, 23.42], [10.19, 4.088, 23.788], [10.144, 2.34, 21.834], [7.58, 9.78, 14.4], [7.749, 7.582, 23.844], [1.058, 7.583, 22.316], [8.894, 9.332, 23.419], [2.498, 7.581, 23.842], [10.142, 9.342, 21.832], [10.142, 5.841, 21.833], [7.01, 0.729, 18.313], [0.902, 0.492, 20.127], [1.877, 4.655, 16.171], [3.131, 6.331, 15.864], [2.171, 5.831, 22.03], [4.581, 2.665, 19.677], [6.308, 7.583, 22.318], [0.904, 4.09, 20.069], [6.308, 0.582, 22.318], [5.862, 7.642, 20.113], [7.421, 5.832, 22.032], [10.19, 7.588, 23.789], [2.372, 9.562, 17.607], [3.644, 2.332, 23.42], [4.893, 2.338, 21.836], [4.939, 4.087, 23.791], [4.939, 0.584, 23.79], [4.892, 5.841, 21.834], [8.43, 7.747, 14.337], [8.081, 0.801, 13.706], [3.422, 8.228, 19.712], [0.81, 7.423, 20.238], [3.819, 0.607, 17.08], [5.044, 9.321, 19.741], [9.706, 8.228, 12.747], [9.225, 7.014, 16.24], [0.541, 5.814, 18.037], [2.245, 5.132, 13.771], [5.758, 5.136, 13.746], [2.985, 4.617, 11.978], [6.52, 3.445, 14.481], [3.387, 4.341, 19.883], [7.494, 5.765, 14.272], [1.07, 9.54, 16.176], [1.564, 9.293, 14.409], [5.59, 9.651, 18.03], [2.573, 1.573, 14.242], [4.704, 5.21, 15.269], [9.475, 0.365, 12.638], [1.348, 7.383, 16.096], [9.99, 10.413, 16.128]]}, "structure_after_r2SCAN": {"cell_angstrom": [10.5, 10.5, 29.0], "elements": "O Si O Si O O O Si Si Si Si O O O O O O O Si O O O O O O O O Si Si O O O Si Si Si Si O O O O O Si O Si Si O O Si O O O Si Si Si O O Si O O O O O O O O O O Si Si O O Si O O O Hf Hf O O O O Hf Hf O O Hf O O O Hf Hf O Hf O O O O O O Hf Hf Hf O Hf Hf O O O O O O O O O Hf Hf Hf O O O O Hf Hf O O O Hf O O Hf O Hf Hf O Hf O O O O Hf O O O O Dy Ti O O Dy Ti O O O O Ti Ti O O O Ti O O Ti O O O O", "tags": "00011100100010000111001100100010110000110000111000011111110011111011111012211122112222122111112111222211121111111112222122222211112121212212222211111111111111111111111", "positions_angstrom": [[5.39, 8.342, 5.787], [2.246, 3.444, 5.871], [2.34, 6.485, 7.855], [2.652, 9.38, 11.091], [9.094, 5.363, 10.597], [3.88, 0.096, 14.308], [1.194, 2.421, 5.153], [0.856, 8.887, 6.369], [7.776, 4.638, 10.031], [4.861, 2.137, 6.485], [2.404, 6.354, 6.226], [0.125, 1.775, 7.478], [9.631, 9.423, 10.341], [1.341, 10.381, 5.932], [5.27, 7.155, 8.103], [6.27, 3.005, 6.497], [5.158, 4.375, 8.346], [3.414, 3.177, 10.221], [2.644, 1.753, 10.762], [4.692, 4.163, 12.596], [3.773, 2.955, 5.578], [7.704, 4.504, 8.381], [0.289, 8.523, 17.858], [5.674, 6.719, 12.676], [3.962, 6.274, 5.857], [1.108, 8.76, 7.967], [2.508, 8.242, 9.964], [6.443, 4.4, 7.35], [5.823, 9.786, 6.401], [7.312, 9.922, 5.812], [7.531, 0.471, 10.143], [1.628, 7.661, 5.631], [5.332, 6.554, 11.11], [7.054, 1.815, 10.889], [0.986, 2.712, 8.458], [5.941, 8.342, 8.958], [6.418, 5.698, 6.358], [5.719, 9.681, 8.029], [3.364, 0.297, 10.622], [1.234, 9.879, 11.662], [4.353, 1.982, 8.037], [0.433, 1.247, 5.975], [5.031, 0.62, 5.927], [8.786, 10.09, 6.364], [10.161, 9.544, 11.874], [5.332, 8.038, 10.423], [3.451, 8.776, 12.37], [1.553, 7.498, 8.868], [9.752, 8.802, 6.102], [9.444, 0.815, 5.513], [1.853, 4.984, 5.536], [1.232, 4.415, 14.614], [0.145, 5.132, 10.18], [3.282, 9.118, 13.937], [2.502, 2.168, 12.328], [1.253, 4.745, 11.285], [0.201, 7.126, 16.978], [5.706, 2.316, 10.167], [0.121, 3.906, 9.106], [8.699, 10.322, 7.98], [7.535, 8.388, 9.236], [6.473, 5.509, 10.521], [8.931, 2.175, 14.812], [0.447, 6.603, 9.564], [1.431, 1.764, 9.705], [2.088, 3.343, 7.47], [3.816, 5.928, 10.945], [8.366, 9.782, 9.442], [4.693, 3.047, 9.187], [7.955, 3.154, 10.69], [6.915, 1.442, 12.446], [5.295, 6.881, 6.501], [8.502, 6.195, 18.868], [7.892, 0.62, 23.725], [7.564, 9.37, 21.912], [4.543, 6.221, 19.642], [7.693, 4.426, 18.521], [10.229, 4.922, 14.5], [10.333, 0.625, 23.674], [5.035, 9.376, 21.716], [4.086, 0.867, 19.216], [10.44, 1.901, 16.203], [1.202, 4.12, 22.2], [2.641, 4.119, 23.727], [5.082, 7.625, 23.674], [9.038, 5.87, 23.3], [1.926, 0.911, 15.901], [7.892, 4.12, 23.729], [2.315, 2.37, 21.913], [10.409, 2.233, 19.512], [10.18, 5.761, 19.708], [6.906, 4.555, 16.702], [8.443, 4.204, 15.193], [6.534, 0.243, 20.062], [2.642, 0.619, 23.727], [6.613, 2.546, 18.854], [6.09, 1.472, 16.58], [3.971, 3.053, 17.628], [7.564, 2.371, 21.913], [3.786, 5.869, 23.302], [3.787, 9.368, 23.3], [6.452, 4.122, 22.202], [3.865, 2.566, 14.98], [5.462, 3.32, 15.999], [1.674, 9.153, 19.295], [2.314, 9.37, 21.912], [3.928, 7.978, 14.877], [9.276, 3.586, 16.948], [1.11, 2.777, 14.594], [1.094, 2.585, 17.888], [9.116, 3.828, 19.78], [6.039, 4.74, 19.724], [9.118, 1.218, 18.336], [3.656, 6.01, 17.74], [2.23, 4.284, 18.144], [1.201, 0.62, 22.201], [9.038, 2.371, 23.302], [10.333, 4.125, 23.671], [10.287, 2.377, 21.716], [7.67, 9.804, 14.383], [7.893, 7.62, 23.726], [1.202, 7.62, 22.199], [9.037, 9.37, 23.301], [2.642, 7.619, 23.725], [10.286, 9.379, 21.715], [10.286, 5.879, 21.715], [7.145, 0.752, 18.192], [1.051, 0.53, 20.017], [1.985, 4.68, 16.081], [3.253, 6.343, 15.748], [2.314, 5.869, 21.912], [4.732, 2.716, 19.563], [6.452, 7.62, 22.201], [1.051, 4.129, 19.963], [6.451, 0.62, 22.2], [6.01, 7.663, 20.001], [7.565, 5.869, 21.914], [10.333, 7.625, 23.671], [2.503, 9.605, 17.517], [3.787, 2.369, 23.302], [5.037, 2.376, 21.718], [5.082, 4.124, 23.673], [5.083, 0.622, 23.673], [5.036, 5.879, 21.717], [8.493, 7.764, 14.274], [8.154, 0.816, 13.659], [3.574, 8.252, 19.601], [0.96, 7.451, 20.127], [3.962, 0.652, 16.974], [5.208, 9.338, 19.615], [9.824, 8.248, 12.736], [9.36, 7.05, 16.139], [0.672, 5.846, 17.932], [2.371, 5.164, 13.706], [5.855, 5.134, 13.639], [3.043, 4.611, 11.901], [6.632, 3.452, 14.39], [3.524, 4.382, 19.791], [7.6, 5.768, 14.142], [1.202, 9.568, 16.09], [1.707, 9.335, 14.336], [5.729, 9.672, 17.906], [2.701, 1.595, 14.179], [4.832, 5.226, 15.186], [9.537, 0.383, 12.581], [1.485, 7.414, 16.001], [10.12, 10.436, 16.051]]}, "notes_on_the_results": {"known_limit": "Where our DFT code holds a lanthanide's 4f shell in the core, it uses pslibrary's PAW files with an added f projector. That projector was set by agreement with VASP, so a repeat in VASP isn't wholly independent. "}, "run_times": ["melt and quench of 2 cells with the learned potential PET-MAD, 64 runs (167 atoms): 2,048 to 5,146 s each on 4 vCPUs (AMD EPYC, Intel Xeon).", "r²SCAN relaxation in our DFT code, 127 runs (167 atoms): 100 to 1,174 s each on 16 vCPUs (AMD EPYC, Intel Xeon).", "HSE06 single point in our DFT code, 4 runs (167 atoms): 507 to 1,115 s each on 16 vCPUs (AMD EPYC, Intel Xeon)."]}